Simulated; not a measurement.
{"formula": "FeTaTe4", "space_group": "C2/m", "property": "orbital make-up of the electronic states", "method": {"name": "r²SCAN+rVV10, with Löwdin's projections of the states", "program": "our DFT code", "known_error": "In our tests on 61 crystals, our DFT code and VASP agreed within 0.05 eV on a centre and 1 point on a share nine times in ten, but another choice of orbitals often changes a share by 10 to 60% of itself, and typically moves a centre by 0.1 eV, or by 0.3 for an early metal's d and 0.7 for a metal's p."}, "notes": ["Our DFT code projects the states on free atoms' orbitals, made orthogonal by Löwdin's method, and our own script averages over energy, so counts and shares are approximate.", "A shell's centre is the mean energy of the middle 80% of its filled states, over all its element's atoms, and its marks are the means around their 10% and 90% points. Its count includes its share of the bonds, so a formally empty shell has one too.", "Energies are from the Fermi level, and states are counted down to −12 eV, or −17 for Ta 5d, Te 5s and Te 5p. A shell may have gaps between its marks, so its centre is a mean and needn't be a level. Weight in a distant band can pull a mark far out, and the centre too.", "Densities of states are of both spins, and are converged to about 5%, except beside narrow peaks and in dips. Those at the Fermi level are averaged over about 0.1 eV, so beside a steep edge they take in its tail.", "The rest of the states lies in shells that aren't named, such as most elements' outer s, or in no orbital, as between the atoms. Most metals' empty p shells aren't projected on, so their neighbours' counts and shares take in part of that weight.", "These states are calculated without spin–orbit coupling, which would split Ta 5d and Te 5p.", "The remaining notes are on the crystal's structure and ground state.", "r²SCAN+rVV10 can give a metal moments that are too large, or that the real one lacks, and can choose the wrong order."], "values": {"filled_shells": {"Fe 3d": {"electrons_per_atom": 6.9, "centre_eV": -2.52, "lower_mark_eV": -4.4, "upper_mark_eV": -0.9}, "Ta 5d": {"electrons_per_atom": 4.1, "centre_eV": -2.86, "lower_mark_eV": null, "upper_mark_eV": -0.8}, "Te 5s": {"electrons_per_atom": 1.8, "centre_eV": -11.67, "lower_mark_eV": -12.9, "upper_mark_eV": -7.6}, "Te 5p": {"electrons_per_atom": 4.2, "centre_eV": -3.39, "lower_mark_eV": -5.7, "upper_mark_eV": -1.2}}, "states_at_the_fermi_level_per_eV_per_atom": 0.23, "mean_states_per_eV_per_atom_in_ranges_from_the_fermi_level": {"−1.5 to 0 eV": 0.57, "−0.3 to 0 eV": 0.21, "0 to 0.3 eV": 0.36, "0 to 1.5 eV": 0.66}, "shares_at_the_fermi_level_percent": {"Te 5p": 50, "Ta 5d": 26, "Fe 3d": 19, "Te 5s": 2, "the rest": 4}, "states_at_the_fermi_level_per_eV_per_atom_of_its_element": {"Fe 3d": 0.27, "Ta 5d": 0.36, "Te 5s": 0.007, "Te 5p": 0.18}}, "structure": {"cell": {"a": 15.408, "b": 3.668, "c": 12.569, "beta": 119.96}, "sites": [["Fe", "4i", 0.2428, 0, 0.3476], ["Ta", "4i", 0.2453, 0, 0.8339], ["Te", "4i", 0.141, 0, 0.9738], ["Te", "4i", 0.1564, 0, 0.4864], ["Te", "4i", 0.3928, 0, 0.7819], ["Te", "4i", 0.3972, 0, 0.3121]], "relaxed_in": "r²SCAN+rVV10", "starting_structure": "a calculated one from the Open Quantum Materials Database"}, "ground_state": {"method": "r²SCAN+rVV10", "program": "our DFT code", "energy_above_hull_meV_per_atom": 20, "magnetic_order": "antiferromagnetic"}, "notes_on_the_results": {"notes": ["Part of Ta 5d lies far down, among the s bands, which pull its lower mark down to −7.6 eV, so that isn't given as a value.", "Within 1.5 eV of the Fermi level the density of states, per eV and atom and averaged over about 0.1 eV, is highest (1.02) at +1.20 eV. Within 1.5 eV of the Fermi level it is lowest (0.21) at −0.05 eV."]}, "run_times": {"this_property": ["Our DFT code, r²SCAN+rVV10 single point with density of states (24 atoms, 300 k-points, 1,620-point k-mesh for the density of states, spin-polarised): 19 min on 16 vCPUs (Intel Xeon)."]}}